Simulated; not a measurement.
{"formula": "WMoTeSe2S", "space_group": "P3m1", "property": "plasma frequency and Fermi velocity", "method": {"name": "r²SCAN+rVV10", "program": "The DFT code and BoltzTraP2 26.3.1", "known_error": "In our tests on 28 metals, its plasma frequencies missed the measured ones by 13% in the median and were mostly too high, most of all in the magnets Fe and FeSn, at 1.7 and 2.6 times the measured."}, "notes": ["BoltzTraP2 interpolated the bands from 305 irreducible k-points. The sums over the Fermi surface are at 300 K, without spin–orbit coupling. The plasma frequency is Drude's, unscreened. All electrons are taken to have one mean free path λ, which isn't calculated. Correlations that make electrons heavier are left out."], "caution": "Some of these results are doubtful; see the notes after them.", "values": {"plasma_frequency_eV": 0.52, "rms_fermi_velocity_1e5_m_per_s": 1.83, "resistivity_times_mean_free_path_1e-16_ohm_m2": 366, "lowest_plasma_frequency_eV": 0.0, "highest_plasma_frequency_eV": 0.64, "resistivity_times_mean_free_path_along_best_axis_1e-16_ohm_m2": 244, "resistivity_times_mean_free_path_along_worst_axis_1e-16_ohm_m2": null}, "structure": {"cell": {"a": 3.324, "c": 26.468}, "sites": [["W", "1a", 0, 0, 0], ["W", "1b", "1/3", "2/3", 0.2622], ["Mo", "1a", 0, 0, 0.5145], ["Mo", "1b", "1/3", "2/3", 0.7528], ["Te", "1a", 0, 0, 0.1908], ["Te", "1a", 0, 0, 0.3337], ["Se", "1a", 0, 0, 0.6905], ["Se", "1a", 0, 0, 0.8152], ["Se", "1b", "1/3", "2/3", 0.0626], ["Se", "1b", "1/3", "2/3", 0.9374], ["S", "1b", "1/3", "2/3", 0.4575], ["S", "1b", "1/3", "2/3", 0.5716]], "relaxed_in": "r²SCAN+rVV10", "starting_structure": "a calculated one from the Alexandria database"}, "ground_state": {"method": "r²SCAN+rVV10", "program": "dft", "energy_above_hull_meV_per_atom": 80, "magnetic_order": "none"}, "notes_on_the_results": {"notes": ["The plasma frequency is 0.64 eV in the ab plane and 0.00 along c, with a root mean square of 0.52. On their own k-mesh, these sums have 0.066 states per eV and atom at the Fermi level.", "The resistivity times λ is 244 × 10⁻¹⁶ Ω m² in the ab plane and over 100000 along c, with a harmonic mean of 366. A product of over 999 isn't given as a value, since it is only rough, and the k-mesh's noise can make it far too low.", "A plasma frequency under 0.2 eV may be mostly the k-mesh's noise.", "In this method it has few carriers, whose number rests on a slight overlap of the bands, so these figures are only rough.", "The remaining notes are on the crystal's structure and ground state.", "The crystal's relaxation moved far from the starting structure.", "Another structure of this formula, one from the Materials Project in space group P3m1 too but with its atoms arranged differently, lies 34 meV per atom below the crystal.", "The ground state's bands, in r²SCAN+rVV10, touch or overlap only slightly, and that functional can close a real gap."]}, "run_times": {"this_property": ["r²SCAN+rVV10 single point with band energies, 5 runs (12 atoms, 225 k-points): from 12 s (bands at 48 k-points) to 56 s (bands at 320 k-points) on 16 vCPUs (AMD EPYC), summing to 2.7 min.", "BoltzTraP2, band interpolation and Boltzmann transport, 3 runs (12 atoms, 5 bands): from 2 s (48 irreducible k-points) to 3 s (96 irreducible k-points) on 4 vCPUs (AMD EPYC), summing to 7 s.", "Together these used 44 vCPU-minutes."]}}